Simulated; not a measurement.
{"formula": "BiMgO3", "space_group": "R3", "property": "effective masses", "method": {"name": "r²SCAN without spin–orbit coupling or phonons, as the bare bands' conductivity masses, averaged over each edge's carriers at 300 K", "program": "The DFT code and BoltzTraP2 26.3.1", "known_error": "We have no test on bands as narrow as its holes', whose masses depend strongly on the functional, and whose real carriers often hop as small polarons, while in our tests the electrons' masses of 12 semiconductors were 8% off HSE06's."}, "notes": ["A carrier's mass is the harmonic mean over directions.", "The distance to the next band is the least at one k-point, among the states within 0.1 eV of the edge.", "Coordinates of k are in the reciprocal axes of the conventional cell.", "The remaining notes are on the crystal's structure and ground state.", "The gap in r²SCAN is typically 20 to 30% too narrow, by our tests."], "values": {"electron_mass_mₑ": 1.5, "electron_masses_by_direction_mₑ": {"in the ab plane": 1.9, "along c": 1.0}, "electron_density_of_states_mass_mₑ": 1.4, "effective_density_of_conduction_states_at_300_K_per_cm3": 4.3e+19, "conduction_bottom_at": "Γ", "distance_to_the_next_conduction_band_eV": 3.07, "hole_mass_mₑ": 3.0, "hole_masses_by_direction_mₑ": {"in the ab plane": 4.6, "along c": 1.8}, "hole_density_of_states_mass_mₑ": 7.0, "effective_density_of_valence_states_at_300_K_per_cm3": 4.6e+20, "valence_top_at": "near k = (0.14, 0.06, 1.5)", "distance_to_the_next_valence_band_eV": 1.34}, "structure": {"cell": {"a": 5.542, "c": 14.216}, "sites": [["Bi", "3a", 0, 0, 0], ["Bi", "3a", 0, 0, 0.2738], ["Mg", "3a", 0, 0, 0.4829], ["Mg", "3a", 0, 0, 0.7745], ["O", "9b", 0.017, 0.313, 0.8731], ["O", "9b", 0.0289, 0.6151, 0.0435]], "relaxed_in": "r²SCAN", "starting_structure": "a calculated one from the Alexandria database"}, "ground_state": {"method": "r²SCAN", "program": "dft", "energy_above_hull_meV_per_atom": 76, "magnetic_order": "none"}, "run_times": {"this_property": ["r²SCAN single point with band energies, 2 runs (10 atoms, 4×4×4 k-mesh): 7 s (bands at 1 k-point) and 15 s (bands at 74 k-points) on 4 vCPUs (AMD EPYC).", "r²SCAN single point with band energies, 4 runs (10 atoms, 4×4×4 k-mesh): from 8 s (bands at 263 k-points) to 11 s (bands at 281 k-points) on 16 vCPUs (AMD EPYC), summing to 39 s.", "BoltzTraP2, band interpolation and Boltzmann transport (10 atoms, 2 bands, 578 irreducible k-points): 9 s on 4 vCPUs (AMD EPYC).", "Together these used 12 vCPU-minutes."]}}